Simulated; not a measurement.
{"formula": "YPt2Sn", "space_group": "Cmcm", "property": "electric field gradients and quadrupole couplings", "method": {"name": "r²SCAN", "program": "dft", "known_error": "These runs use's own PAW data, which differ from the ground state's."}, "notes": ["The gradients are for atoms at rest. Vzz is the tensor's principal value of largest size.", "Spin–orbit coupling is left out, which can move the gradients at and beside Pt and Sn. In our tests it moved some heavy elements' by next to nothing, and Bi's in Bi₂Se₃ by over half.", "We haven't compared a gradient at Pt with measurement, so the known error doesn't cover it."], "caution": "Some of these results are doubtful; see the notes after them.", "values": {"sites": {"Y": {"Vzz_1e21_V_per_m2": 5.78, "asymmetry": 0.27}, "Pt": {"Vzz_1e21_V_per_m2": -23.1, "asymmetry": 0.86, "Vzz_axis": "at 49° to its shortest bond (to Sn)"}, "Sn": {"Vzz_1e21_V_per_m2": 11.5, "asymmetry": 0.03}}}, "structure": {"cell": {"a": 3.799, "b": 11.64, "c": 7.297}, "sites": [["Y", "4c", 0, 0.0361, 0.25], ["Pt", "8f", 0, 0.3799, 0.0531], ["Sn", "4c", 0, 0.7599, 0.25]], "relaxed_in": "r²SCAN", "starting_structure": "a calculated one from the Alexandria database"}, "ground_state": {"method": "r²SCAN", "program": "dft", "energy_above_hull_meV_per_atom": 48, "magnetic_order": "none"}, "notes_on_the_results": {"notes": ["By Löwdin's projections in the DFT code, Pt's d orbitals hold 9.06 electrons, and dxy + dx²−y² − (dxz + dyz)/2 − dz² is +0.07, with z along the axis of Vzz. These counts move charge from anions to cations, so they compare only between sites with like neighbours, and to about 0.03 electron. A positive imbalance makes Vzz more positive, but uneven p orbitals, which aren't counted, often outweigh it.", "The gradient at Pt is what is left of large parts that cancel.", "At Y and Sn, a coarser mesh of k-points may change the gradient by up to a quarter, or by 0.04 × 10²¹ V/m² where it is small.", "Where the asymmetry is near 1, Vzz's sign and axis say little.", "The remaining notes are on the crystal's structure and ground state.", "The crystal lies 48 meV per atom above another structure of this formula, one from the Materials Project in space group P6_3/mmc."]}, "run_times": {"this_property": ["r²SCAN single point with electric field gradients (8 atoms, 2,400 k-points): 1.8 min on 4 vCPUs (Intel Xeon).", "r²SCAN single point with electric field gradients on a coarser k-mesh as a check (8 atoms, 1,152 k-points): 86 s on 4 vCPUs (Intel Xeon).", "r²SCAN single point (8 atoms, 540 k-points): 18 s on 4 vCPUs (AMD EPYC).", "Together these used 14 vCPU-minutes."]}}